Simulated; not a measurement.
{"formula": "Ag2Al2Se3S", "space_group": "C2", "property": "point defect", "of": {"defect": "S vacancy"}, "method": {"name": "DD-RSH-CAM supercell at one k-point, with the atoms held where r²SCAN left them after a search in PBEsol, and corrected for its size", "program": "VASP 6.6.1, with our DFT code for the band gap and the permittivities, and pydefect 0.10.1 for the correction", "known_error": "Seven anion vacancies' levels were 0.2 eV from measured ones on average."}, "notes": ["Charges from +2 to −2 were calculated, in a supercell of 48 atoms whose images lie 10.9 Å apart. There, at one mean-value k-point, away from Γ, VASP relaxed 13 defect structures with PBEsol, and then, with r²SCAN, the best at each charge that the defect held. A relaxation stops, often at its first step in the second functional, once it is predicted to gain under 4 meV more in the first or 8 meV in the second, and that gain is counted. One that runs out of steps may have up to 50 meV left. The size correction (after Kumagai and Oba) uses a static permittivity of 8.0 to 8.5 by axis.", "Only the nearest neighbours are listed, so longer bonds may be left out.", "The remaining notes are on the crystal's structure and ground state.", "r²SCAN puts Cu's and Ag's filled d levels too high, so such a compound's gap is typically 0.6 to 1.1 eV too narrow, and can close."], "structure": {"cell": {"a": 12.223, "b": 5.982, "c": 5.883, "beta": 118.28}, "sites": [["Ag", "4c", 0.1158, 0, 0.8415], ["Al", "4c", 0.1233, 0.489, 0.3775], ["Se", "2a", 0, 0.7069, 0], ["Se", "4c", 0.2539, 0.7348, 0.7204], ["S", "2b", 0, 0.296, 0.5]], "relaxed_in": "r²SCAN", "starting_structure": "a calculated one from the Open Quantum Materials Database"}, "values": {"host_band_gap_eV": 3.13, "stable_charges": [2, 0, -1], "transition_levels": [{"charges": "+2/0", "above_valence_band_eV": 1.25, "below_conduction_band_eV": 1.87}, {"charges": "0/-1", "above_valence_band_eV": 2.64, "below_conduction_band_eV": 0.49}]}, "ground_state": {"method": "r²SCAN", "program": "our DFT code", "energy_above_hull_meV_per_atom": 3, "magnetic_order": "none"}, "notes_on_the_results": {"notes": ["VASP then ran DD-RSH-CAM on five of the defect's structures and on the perfect cell, with the atoms held. Those are the states that were stable in r²SCAN or might become so, and the hybrid hasn't tested any other charge. The valence-band top is the perfect cell's highest level, moved by r²SCAN's step from its k-point to the true top, and the gap of 3.1 eV is DD-RSH-CAM's by our DFT code. DD-RSH-CAM's share of exact exchange falls from 100% at short range to 17% at long range, which is the inverse of the crystal's electronic permittivity, and is half way between at 0.4 Å.", "As the Fermi level rises through the gap, the defect's charge goes from +2 to 0, then −1. (+2/0) lies 1.25 eV above the valence-band top and 1.87 eV below the conduction-band bottom. It takes more than one electron at once (negative U), and there the charge +1 lies 1.15 eV higher. (0/−1) lies 2.64 eV above the valence-band top and 0.49 eV below the conduction-band bottom.", "Counting from the valence-band top, the study from r²SCAN's energies, in HSE06's gap of 2.5 eV, has (+2/0) at 0.73 eV; (0/−1) at 2.23 eV. That puts (+2/0) 1.77 eV and (0/−1) 0.27 eV below HSE06's conduction-band bottom.", "At a charge of +2, its 2 nearest Al (at first 2.27 Å away) move about 0.95 Å outwards, and its 2 nearest Ag (at first 2.55 Å away) move about 0.9 Å outwards. At a charge of 0, one Ag atom nearby moves 1.2 Å towards the site, and then has 1 Ag at 2.67 Å, 2 Se at 2.74 to 2.97 Å and 2 Al at 2.83 to 2.88 Å, while one other Ag atom moves 1.2 Å towards the site. At a charge of −1, with one unpaired electron and 76% of the atoms' spin on two Al, two Ag and two Se, one Ag atom nearby moves 1.3 Å towards the site, and then has 2 Al at 2.64 to 2.95 Å, 1 Ag at 2.68 Å and 2 Se at 2.75 to 3.07 Å, while one other Ag atom moves 1.3 Å towards the site."]}, "run_times": {"this_property": ["Our DFT code, r²SCAN DFPT permittivity and Born charges with their ground state (8 atoms, 75 k-points, further k-points of its own for the field's response): 77 s on 4 vCPUs (Intel Xeon 6975P-C).", "Our DFT code, RPA@r²SCAN dielectric matrix at one q-point with its ground state (8 atoms, 4 k-points, 790 empty bands, 150 eV screening cutoff): 17 s on 16 vCPUs (AMD EPYC).", "Our DFT code, DD-RSH-CAM single point (8 atoms, 60 k-points): 64 s on 16 vCPUs (AMD EPYC).", "Our DFT code, DD-RSH-CAM's screened stand-in single point with band energies (8 atoms, 60 k-points, bands at 3 k-points): 92 s on 16 vCPUs (AMD EPYC).", "Our DFT code, r²SCAN single point (8 atoms, 60 k-points): 11 s on 4 vCPUs (AMD EPYC).", "Our DFT code, HSE06 single point with band energies (8 atoms, 60 k-points, bands at 3 k-points): 76 s on 16 vCPUs (AMD EPYC).", "Our DFT code, r²SCAN single point with band energies (8 atoms, 5×5×5 k-mesh, bands at 4 k-points): 15 s on 4 vCPUs (AMD EPYC).", "Our DFT code, r²SCAN DFPT Γ-point phonons, permittivity and Born charges with their ground state (8 atoms, 75 k-points, further k-points of its own for the field's response): 47 s on 16 vCPUs (AMD EPYC).", "pydefect, finite-size charge corrections, 18 runs: 2 to 3 s each on 4 vCPUs, summing to 39 s.", "Its runs, timed or not, include those on the perfect crystal, and the semilocal search for the defect's structures."]}}